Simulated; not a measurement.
{"film": "PtSi", "face": "PtSi(011)", "precursor": "PtCl2(CO)2", "co_reactants": ["SiH3CH3"], "about": "A calculated cycle of thermal atomic layer deposition (ALD), in growth on one face of the film itself, so it says nothing of nucleation on another material. Its values are calculated, and use a measurement only where they say so. The precursor and the process may never have been tried, and volatility wasn't calculated. * marks an adsorbed species, (g) a gas and (s) a solid. Formulas show which atoms are joined, and no multiple bonds.", "caveat": "In rev-vdW-DF2's tests of this slab with Cl, CO and an adatom, a finer k-mesh than the energies' moved an energy of adsorption by up to 0.02 eV (1.4%), and more held layers by 0.11 eV (9.7%), where the percentages are of those energies' mean size.", "series": ["Thermal ALD on PtSi(011) with SiH3CH3, in which the metal's precursor changes", "Thermal ALD on PtSi(011) from PtCl2(CO)2, in which the co-reactant changes", "Thermal ALD from PtCl2(CO)2 and SiH3CH3, in which the film or its face changes"], "conditions": "PtCl2(CO)2 at 10 Pa for 2 s, then SiH3CH3 at 100 Pa for 10 s, each followed by 5 s in vacuum.", "method": {"slab": "The slab was cut from the crystal at rev-vdW-DF2's lattice (a = 5.657, b = 3.626, c = 5.967 Å), and is 8.2 Å thick, with its lowest 50% of atoms held and Si outermost. In rev-vdW-DF2 it had the lowest surface energy of 37 endings of 9 low-index faces that aren't polar, each in its smallest cell, at chemical potentials midway between those of the film's equilibria with its two neighbouring solids.", "dft": "Plane-wave PAW DFT in our DFT code. Each adsorbed fragment and each step was calculated alone on a slab about 11 to 14 Å wide. Learned potentials proposed poses and paths, and rev-vdW-DF2 gave the structures and the adsorbates' harmonic vibrations. r²SCAN+rVV10, optB88-vdW and RPBE are single points on those. optB88-vdW is close kin to rev-vdW-DF2, so their agreement shows little. RPBE has no dispersion, and can leave a molecule unbound on those structures, which acts as a false barrier to its landing, so its kinetics means little for bulky precursors.", "network": "The steps were listed by rule: the loss of each ligand, the scissions of small fragments, chosen transfers of H and of ligands, and the ways to volatile products. A step outside that list may be faster. A metal complex or silane that any of our cycles doses is taken only in the pose in which it lands, even where a step makes it on the face. Some have a form that is lower by 0.2 to about 2 eV, so such a step can be far too slow. No step here joins C* to C2*, which can matter. ", "rates": "Harmonic transition-state theory, on the adsorbates' own modes less a saddle's lowest, with those under 50 cm⁻¹ raised to that, and ideal gases with their full entropy. There's no tunnelling, and equivalent paths count once. Diffusion and a molecule's landing in its adsorbed state are assumed to have no barrier. An atom joins or leaves a solid, with no barrier, as a bare adatom. On a flat face a lone one usually lies well above the solid, so the last ligand may leave more easily at a real step or island. A metal atom can also do so with one of the face's O, as at a kink, and in a further run with one halogen. Either can give etching, which may or may not be real. Where DFT's layers of a compound film's own elements, or of Al or Zn, gather into islands, atoms also pass straight between those and the solids, which can speed etching as well as growth, though a step's values are a lone adatom's. Other atoms first have to leave theirs.", "simulation": "Our own mean-field rate equations, with 15 sites a nm² and nothing fitted to measurements, ran from the clean face for up to 100 cycles. Residues can go on building up for thousands, so even a growth that isn't marked as still changing may later fall, or stop. By-products never return, one with a metal, Si or B but no C or H leaves no faster than its vapour pressure in that functional allows (where it isn't also a reactant, and the calculated solids and 100 Pa of O2 can make it up; RPBE's is often many powers of ten above the others', and can give false etching), and the face keeps its structure. In a cycle, residues stay on top and block the face, and a solid that their chemical potentials favour is only noted. The precursor was also run by itself, on the steps that all its cycles on this face share, and once more with its metal's carbides, nitrides, oxides and phosphides free to grow and one atomic layer of the film within reach. Any carbon of its own can also become graphite, with no barrier, in a third such run, and in no other. In those three its own O, and its N except on a nitride, are crowded as its other fragments are. No other solid has a surface of its own, so the model can miss the growth of an oxide that ends a real window. The cycles ended sooner only where they repeated exactly, or were very slow to integrate. Any others are marked as still changing if their deposit varied by over 5% plus 0.005 atoms a nm² in the last 30, unless they swing. A swing's mean can depend on the time steps. The metal and each calculated compound of the film's two elements can grow, with no barrier to nucleation or to mixing, though a bare metal atom reaches a compound only through its pure solid, and one atomic layer of the earlier film can react in each cycle, or in the whole of a reactant's run by itself. Many windows rest on that depth. Pt2Si3 is left out, as it's unstable to PtSi and Si at 300 °C in all four functionals. Si or B that nothing takes up stays adsorbed, so its dose limits itself by assumption. Bare foreign adatoms that are under 1e-20 a site name no solid, unless the face also holds islands of them, or bare carbon chains. A gas whose solids weren't calculated is assumed to have another halide's vapour pressure: PtCl2 takes PtI2's. In rev-vdW-DF2 at 300 °C, 37 pairs of one metal's like chlorides, bromides and iodides, of which at least one was under 100 Pa, differed by a mean 0.8 powers of ten (6% of the free energy of vaporisation), and Mo's and Rh's fluorides by up to 4.", "crowding": "A fragment's binding weakens as in DFT's layers of it, or of one with the same two or more atoms other than H, and steeply beyond the densest, which a small cell can make too sharp for a large ligand. Any other, and NH3, is raised by the layer's spreading pressure times its van der Waals footprint, and if it's volatile by at most its binding. Any attraction in DFT's layers is left out, unless single atoms gather into islands. A gas with a calculated vapour pressure counts as volatile above 1e-4 Pa, a sharp switch that can itself start or stop the growth. Only this cycle's own layers lend their curves, so another cycle on this face may crowd the same fragment differently. A molecule that may lie on top of the layer takes almost no room, so one that evaporates slowly can pile up past a layer. A metal complex's saddle is raised as its reactants are, and any other by the mean of its two sides. There are no hydrogen bonds between unlike species, so NH3 and H2O are hindered too much. In 5678 of our rev-vdW-DF2 calculations of a fragment or a saddle in a layer of another, made after this rule was chosen, the mean rise was 0.52 eV, and 0.80 eV by this rule, whose mean error was 0.50 eV (77% of the rises' mean size). 40% of those layers were of O, CO, Cl or F, and 75% on pure metals. A full layer can jam, since a step's products need their whole size in it, which can give a false lack of growth. Growth can be very sensitive to those sizes: making one residue 7% smaller cut one cycle's a hundredfold, and giving fragments that differ only in H their own sizes, in place of one, moved some onsets by over 200 K, in several functionals alike. The model also assumes that H crowds only H, that bare metal atoms crowd only each other, that a co-reactant's own O, N, halogen, Si, B, Al or Zn species crowd only each other (but for O beside a halide or oxide precursor), and that all the rest crowd each other. In DFT's layers those groups do crowd each other. The assumption stands in for a real layer's defects and for reactions on top of it, so the groups' amounts can add up to more than a real face holds. One further run has a single group."}, "checks_against_measurements": ["This model missed our pass mark against published processes (70% of each outcome right, and temperatures within 50 K, better than guessing their median and 75% in order). So did an earlier version, whose cases guided its changes. It ran at its own doses, on flat faces, and is fitted to no case, but wasn't built blind to any. Growth counted, self-limited or not, at any temperature that the paper tried, unless one foreign solid stayed favoured. The figures are rev-vdW-DF2's. Its new cases are too few for a pass. Of 6 processes that grew the metal, it grew it in 3, but all of those are just old cases with one more dose. In 6 that grew an oxide or a nitride, it grew no metal, but nothing else either. For 7 precursors, its temperatures of decomposition were a mean 219 K from the published ones (42% of the absolute temperature; +162 K with its sign), or 120 K (23%; +40 K) if their carbon can become graphite, against 85 K for guessing their median. Many of the published ones are only upper bounds, and one is disputed. On the old cases, which are no test of the changes, it grew the metal in 19 of the 24 that did (RPBE in 4, and rev-vdW-DF2 in 2 if every adsorbate crowds every other), and wrongly in 3 of the 11 that didn't. It was off by 78 K (16%; +58 K) in 18 lowest reported temperatures of growth, against 47 K for guessing, and by 267 K (50%; +255 K) in 8 of decomposition, or 126 K (24%; +37 K) with graphite, against 86 K. Temperatures outside 50 to 650 °C count as those ends, and without graphite 9 of the 15 precursors didn't decompose below 650 °C. Most of the processes that grew the metal burn the ligands of Ru, Rh or Ir, and none confirms the model's growth from a chloride, or of a silicide or an aluminide.", "Against the tabulated enthalpies of 26 whole reactions of 12 precursors (halides, carbonyls and RuO₄), for each molecule of precursor, the mean absolute error was 1.57 eV (47% of the mean size) in rev-vdW-DF2, 1.59 (47%) in r²SCAN+rVV10, 1.94 (57%) in optB88-vdW and 1.76 (52%) in RPBE. Every one was too far uphill in every method, so the methods' spread doesn't show this error. VASP repeated three of them in all but RPBE, and was a further 0.05 to 0.36 eV uphill (2% to 13% of the error). In rev-vdW-DF2, 93 differences between them of over 0.3 eV (5.1 on average) were 15% off, and 95% had the right sign. So rev-vdW-DF2 missed our pass mark (0.5 eV and 15%). For 3 that burn two precursors' ligands, the mean absolute error was 5.53 eV (8.9% of the mean size) in rev-vdW-DF2, 4.46 (7.1%) in r²SCAN+rVV10, 5.67 (9.1%) in optB88-vdW and 4.88 (7.8%) in RPBE. So rev-vdW-DF2 missed our pass mark (the same).", "Against 15 barriers of small molecules on Ru, Rh, Ir and NiAl, derived from measurements (three are those of functionals that match molecular beams, one of them RPBE), the mean absolute error was 0.41 eV (46% of the mean size) in rev-vdW-DF2, 0.50 (55%) in r²SCAN+rVV10, 0.35 (39%) in optB88-vdW and 0.16 (18%) in RPBE. On average rev-vdW-DF2 put the 7 from the gas 0.56 eV (77%) too low, the 5 splittings on the surface 0.29 eV (31%) too low and the 3 recombinations 0.28 eV (22%) too high. In rev-vdW-DF2, 29 differences between them of over 0.2 eV (0.87 on average) were 58% off, and 86% had the right sign. So rev-vdW-DF2 missed our pass mark (0.2 eV and 25%, with differences under 50% off and 85% right in sign). RPBE met it. Trends between faces are barely tested. No measured case had a halogen, a precursor or a large ligand, or was on Mo or a silicide.", "Against 9 binding energies of H, O and small molecules on Ru, Rh and Ir, derived from measurements, the mean absolute error was 0.33 eV (29% of the mean size) in rev-vdW-DF2, 0.49 (43%) in r²SCAN+rVV10, 0.33 (29%) in optB88-vdW and 0.29 (25%) in RPBE. In rev-vdW-DF2, all of them were too strong. RPBE's error is mostly that of NH₃ and two alkanes, which it binds too weakly or not at all. In rev-vdW-DF2, 7 differences between them of over 0.2 eV (0.61 on average) were 25% off, and 100% had the right sign. So rev-vdW-DF2 missed our pass mark (0.2 eV and 25%, with differences under 50% off and 85% right in sign). Trends between faces are barely tested. No measured case had a halogen, a precursor or a large ligand, or was on Mo or a compound."], "this_network": {"fragments": 66, "steps": {"with a saddle": 100, "with no saddle on their lowest proposed path": 4, "with an estimated top": 3, "dropped, since a fragment of theirs falls apart by itself": 2}, "layers": 16}, "how_steps_are_given": "Each functional's list is the reaction energy and the barrier (electronic, in eV), and log10 of the rate constant per second at 200, 300 and 400 °C. All are for the bare face, and count from reactants that lie apart, so crowding changes them. A rate is the constant times each reactant's coverage, and a landing's is for one site at its dose's pressure. The bonds and the prefactor are rev-vdW-DF2's, and the prefactor goes with the electronic barrier at 300 °C. The lists of fastest steps rank only scissions, chosen transfers and desorption, and not additions or most other reverse steps, which may be faster.", "cycle": {"simulation": "rev-vdW-DF2's at 375 °C", "outcome": "self-limited growth; a dose converts or removes nearly all of the main solid within reach, so the amounts may depend on that assumed depth", "its last cycle's balance for each Pt atom, to two figures, without traces but with side reactions, which an endless supply of gas can make huge": "PtCl2(CO)2(g) + 1.9 SiH3CH3(g) → PtSi(s) + 0.2 SiCl3CH3(g) + 0.68 SiCl2(g) + 0.38 C2H4(g) + 2 CO(g) + 3.2 H2(g) + 0.92 CH3(g)", "route": "One closed route along that cycle's net flows, for one unit of PtSi. Others run beside it, so its net reaction needn't be the balance.", "net": {"reaction": "PtCl2(CO)2(g) + 2 SiH3CH3(g) → PtSi(s) + SiCl2(g) + 2 CO(g) + 3 H2(g) + 2 CH3(g)", "electronic energy, and free energy at 200, 300 and 400 °C with each gas at 1 bar, in eV": {"rev-vdW-DF2": [3.86, 0.25, -0.41, -1.06], "r²SCAN+rVV10": [3.89, 0.27, -0.38, -1.04], "optB88-vdW": [3.89, 0.28, -0.38, -1.03], "RPBE": [3.96, 0.35, -0.31, -0.96]}, "agreement": "The functionals agree on the sign at 300 °C, where they differ by up to 0.10 eV, or 27% of its mean size.", "by_other_methods": {"about": "Enthalpy at 298 K, partly from measurement. The gases and the solid's free atoms are in each method, in Gaussians, with rev-vdW-DF2's vibrations. The atoms condense by their elements' measured enthalpies of sublimation (CRC Handbook, 2000), and a compound forms from its elements in rev-vdW-DF2. It has no spin–orbit coupling, whose lowering of a heavy atom would put deposition further downhill. No rate or simulation uses it. Against the tabulated enthalpies of 12 reductions of gaseous halides and oxides by H₂, the mean absolute error was 0.46 eV (20% of the mean size) in ωB97M-V, 0.55 (23%) in ωB97M(2) and 0.35 (15%) in CCSD(T). So ωB97M-V missed our pass mark (0.5 eV and 15%). On the 26 reactions by which the slabs' methods were checked, the mean absolute error was 0.72 eV (21% of the mean size) in ωB97M-V, 0.85 (25%) in ωB97M(2) and 0.32 (9.4%) in CCSD(T). On the 3 that burn ligands, the mean absolute error was 1.68 eV (2.7% of the mean size) in ωB97M-V, 1.68 (2.7%) in ωB97M(2) and 0.32 (2.1%) in CCSD(T) (on the 1 that gave a value). No scored case had Rh or Ir.", "enthalpy_at_25_°C_eV": {"CCSD(T)": 2.75, "ωB97M-V": 2.58, "ωB97M(2)": 3.16}}}, "doses": [{"dose": "PtCl2(CO)2", "sum": "PtCl2(CO)2(g) + Si* → Pt* + SiCl2(g) + 2 CO(g)", "steps": [{"step": "PtCl2(CO)2(g) → PtCl2(CO)2*", "rev-vdW-DF2": [-1.77, 0.0, 3.7, 3.6, 3.6], "r²SCAN+rVV10": [-2.07, 0.0, 3.7, 3.6, 3.6], "optB88-vdW": [-1.81, 0.0, 3.7, 3.6, 3.6], "RPBE": [-0.18, 0.0, 1.0, 0.9, 0.8]}, {"step": "PtCl2(CO)2* → Pt(CO)2* + 2 Cl*, with no saddle by assumption", "note": "Many starts of PtCl2(CO)2* fell apart as they relaxed on the learned potential PET-MAD, so the simulation lets it split and rejoin with no saddle, beside any path that has one. DFT didn't test that.", "reaction_energy_eV": {"rev-vdW-DF2": -2.69, "r²SCAN+rVV10": -3.08, "optB88-vdW": -2.63, "RPBE": -3.33}}, {"step": "Pt(CO)2* → Pt(CO)* + CO*", "rev-vdW-DF2": [0.31, 0.62, 5.8, 6.9, 7.7], "r²SCAN+rVV10": [0.28, 0.75, 4.4, 5.8, 6.7], "optB88-vdW": [0.3, 0.6, 6.0, 7.1, 7.9], "RPBE": [0.2, 0.75, 4.4, 5.8, 6.7], "bonds_at_the_saddle": "Pt–C 2.75 Å", "log10_prefactor": 12.4}, {"step": "Pt(CO)* → Pt* + CO*", "rev-vdW-DF2": [1.42, 1.52, -3.3, -0.5, 1.4], "r²SCAN+rVV10": [1.51, 1.63, -4.5, -1.5, 0.6], "optB88-vdW": [1.4, 1.51, -3.3, -0.5, 1.4], "RPBE": [1.72, 1.84, -6.7, -3.4, -1.0], "bonds_at_the_saddle": "Pt–C 2.82 Å", "log10_prefactor": 12.8}, {"step": "CO* → CO(g)", "times": "2", "rev-vdW-DF2": [0.64, 0.64, 9.2, 10.2, 10.9], "r²SCAN+rVV10": [0.78, 0.78, 7.7, 9.0, 9.9], "optB88-vdW": [0.61, 0.61, 9.5, 10.5, 11.1], "RPBE": [0.34, 0.34, 12.4, 12.8, 13.1], "log10_prefactor": 15.9}, {"step": "Cl* + Si* → SiCl*", "rev-vdW-DF2": [0.25, 0.6, 6.0, 7.1, 7.9], "r²SCAN+rVV10": [0.47, 0.91, 2.8, 4.4, 5.6], "optB88-vdW": [0.22, 0.58, 6.2, 7.3, 8.1], "RPBE": [0.34, 0.79, 4.0, 5.5, 6.5], "bonds_at_the_saddle": "Si–Cl 2.35 Å", "log10_prefactor": 12.4}, {"step": "SiCl* + Cl* → SiCl2*", "rev-vdW-DF2": [0.47, 0.84, 3.8, 5.4, 6.5], "r²SCAN+rVV10": [0.6, 0.95, 2.7, 4.4, 5.6], "optB88-vdW": [0.43, 0.85, 3.8, 5.3, 6.4], "RPBE": [0.52, 0.99, 2.2, 4.0, 5.3], "bonds_at_the_saddle": "Si–Cl 3.04 Å", "log10_prefactor": 12.8}, {"step": "SiCl2* → SiCl2(g)", "rev-vdW-DF2": [2.11, 2.11, -4.5, -0.8, 1.8], "r²SCAN+rVV10": [2.44, 2.44, -7.9, -3.6, -0.6], "optB88-vdW": [2.11, 2.11, -4.5, -0.8, 1.8], "RPBE": [1.39, 1.39, 3.2, 5.6, 7.2], "log10_prefactor": 17.8}]}, {"dose": "SiH3CH3", "sum": "Pt* + 2 SiH3CH3(g) → PtSi(s) + 3 H2(g) + 2 CH3(g) + Si*", "steps": [{"step": "SiH3CH3(g) → SiH3CH3*", "times": "2", "rev-vdW-DF2": [-0.3, 0.0, 5.1, 5.0, 5.0], "r²SCAN+rVV10": [-0.33, 0.0, 5.1, 5.0, 5.0], "optB88-vdW": [-0.38, 0.0, 5.1, 5.0, 5.0], "RPBE": [0.17, 0.17, 1.1, 1.6, 2.0]}, {"step": "SiH3CH3* → SiH2CH3* + H*", "times": "2", "rev-vdW-DF2": [-1.36, 0.35, 8.5, 9.1, 9.5], "r²SCAN+rVV10": [-1.66, 0.23, 9.8, 10.1, 10.4], "optB88-vdW": [-1.3, 0.45, 7.5, 8.2, 8.8], "RPBE": [-1.32, 0.42, 7.7, 8.4, 9.0], "bonds_at_the_saddle": "Si–H 1.71 Å", "log10_prefactor": 12.2}, {"step": "SiH2CH3* → SiHCH3* + H*", "times": "2", "rev-vdW-DF2": [-0.24, 0.65, 5.6, 6.7, 7.5], "r²SCAN+rVV10": [-0.37, 0.69, 5.1, 6.3, 7.2], "optB88-vdW": [-0.16, 0.72, 4.8, 6.1, 7.0], "RPBE": [-0.13, 0.89, 3.0, 4.6, 5.7], "bonds_at_the_saddle": "Si–H 2.32 Å", "log10_prefactor": 12.4}, {"step": "SiHCH3* → SiCH3* + H*", "times": "2", "rev-vdW-DF2": [-0.48, 0.39, 9.0, 9.7, 10.1], "r²SCAN+rVV10": [-0.51, 0.46, 8.3, 9.1, 9.7], "optB88-vdW": [-0.45, 0.44, 8.5, 9.3, 9.8], "RPBE": [-0.47, 0.49, 7.9, 8.8, 9.4], "bonds_at_the_saddle": "Si–H 2.35 Å", "log10_prefactor": 13.1}, {"step": "SiCH3* → CH3* + Si*", "times": "2", "rev-vdW-DF2": [-0.32, 1.45, -1.9, 0.7, 2.6], "r²SCAN+rVV10": [-0.52, 1.53, -2.7, 0.0, 2.0], "optB88-vdW": [-0.29, 1.46, -2.1, 0.6, 2.5], "RPBE": [-0.4, 1.46, -2.0, 0.6, 2.5], "bonds_at_the_saddle": "C–Si 2.05 Å", "log10_prefactor": 13.4}, {"step": "CH3* → CH3(g)", "times": "2", "rev-vdW-DF2": [3.03, 3.03, -14.7, -9.3, -5.6], "r²SCAN+rVV10": [3.08, 3.08, -15.2, -9.8, -6.0], "optB88-vdW": [2.99, 2.99, -14.3, -9.0, -5.3], "RPBE": [2.65, 2.65, -10.7, -6.0, -2.8], "log10_prefactor": 17.3}, {"step": "2 H* → H2*", "times": "3", "rev-vdW-DF2": [1.23, 1.66, -3.5, -0.6, 1.4], "r²SCAN+rVV10": [1.59, 1.9, -6.1, -2.7, -0.3], "optB88-vdW": [1.2, 1.7, -4.0, -1.0, 1.1], "RPBE": [1.2, 1.7, -3.9, -0.9, 1.2], "bonds_at_the_saddle": "H–H 0.98 Å", "log10_prefactor": 14.0}, {"step": "H2* → H2(g)", "times": "3", "rev-vdW-DF2": [0.05, 0.05, 11.8, 11.7, 11.6], "r²SCAN+rVV10": [0.05, 0.05, 11.8, 11.8, 11.7], "optB88-vdW": [0.07, 0.07, 11.6, 11.5, 11.5], "RPBE": [-0.01, 0.0, 12.4, 12.3, 12.1], "log10_prefactor": 12.2}, {"step": "Pt* → Pt(s)", "reaction_energy_eV": {"rev-vdW-DF2": -0.51, "r²SCAN+rVV10": -0.51, "optB88-vdW": -0.49, "RPBE": -0.42}}, {"step": "Pt(s) + Si* → PtSi(s)", "reaction_energy_eV": {"rev-vdW-DF2": -1.54, "r²SCAN+rVV10": -1.6, "optB88-vdW": -1.52, "RPBE": -1.53}}]}]}, "competing_reactions": {"fastest_steps_of_each_reactant_and_ligand": {"PtCl2(CO)2*": [{"step": "PtCl2(CO)2* → PtCl(CO)2* + Cl*", "note": "Its lowest proposed path had no saddle. Any further barrier is the height of a pose on that path over the lowest one.", "rev-vdW-DF2": [-1.25, 0.0, 13.0, 13.1, 13.1], "r²SCAN+rVV10": [-1.48, 0.0, 13.0, 13.1, 13.1], "optB88-vdW": [-1.25, 0.0, 13.0, 13.1, 13.1], "RPBE": [-1.7, 0.0, 13.0, 13.1, 13.1], "log10_prefactor": 13.1}, {"step": "PtCl2(CO)2* → Pt(CO)2* + 2 Cl*, with no saddle by assumption", "values": "as above"}, {"step": "PtCl2(CO)2* → PtCl2(CO)* + CO*", "note": "Its top isn't a converged saddle, but is held where a learned potential's was.", "rev-vdW-DF2": [-0.44, 11.3, 11.6, 11.8], "r²SCAN+rVV10": [-0.62, 0.07, 12.2, 12.3, 12.4], "optB88-vdW": [-0.46, 0.09, 11.9, 12.1, 12.2], "RPBE": [-1.12, 0.0, 13.0, 13.1, 13.1], "log10_prefactor": 12.9}, {"step": "PtCl2(CO)2* → PtCl2(CO)2(g)", "rev-vdW-DF2": [1.77, 1.77, -1.2, 1.9, 4.1], "r²SCAN+rVV10": [2.07, 2.07, -4.4, -0.7, 1.8], "optB88-vdW": [1.81, 1.81, -1.7, 1.5, 3.8], "RPBE": [0.18, 0.18, 13.0, 13.1, 13.1], "log10_prefactor": 17.4}], "SiH3CH3*": [{"step": "SiH3CH3* → SiH3CH3(g)", "rev-vdW-DF2": [0.3, 0.3, 12.0, 12.4, 12.6], "r²SCAN+rVV10": [0.33, 0.33, 11.7, 12.2, 12.4], "optB88-vdW": [0.38, 0.38, 11.1, 11.7, 12.0], "RPBE": [-0.17, 0.0, 13.0, 13.1, 13.1], "log10_prefactor": 15.0}, {"step": "SiH3CH3* → SiH2CH3* + H*", "values": "as above"}, {"step": "SiH3CH3* → SiH3* + CH3*", "rev-vdW-DF2": [-1.41, 1.23, -1.2, 0.9, 2.5], "r²SCAN+rVV10": [-1.71, 1.16, -0.5, 1.6, 3.0], "optB88-vdW": [-1.35, 1.33, -2.3, 0.1, 1.7], "RPBE": [-1.36, 1.54, -4.6, -1.8, 0.1], "bonds_at_the_saddle": "C–Si 2.43 Å", "log10_prefactor": 11.7}], "CO*": [{"step": "CO* → CO(g)", "values": "as above"}, {"step": "CO* → C* + O*", "rev-vdW-DF2": [0.87, 2.24, -11.6, -7.5, -4.7], "r²SCAN+rVV10": [0.71, 2.41, -13.4, -9.0, -6.0], "optB88-vdW": [0.82, 2.19, -11.1, -7.1, -4.3], "RPBE": [1.08, 2.52, -14.6, -10.0, -6.7], "bonds_at_the_saddle": "C–O 2.20 Å", "log10_prefactor": 12.2}]}, "the_precursor_alone": {"about": "One dose and purge of the precursor on the clean face at 400 °C, in rev-vdW-DF2's simulation.", "gases_given_off_less_taken_up_per_nm2": {"CO(g)": 18, "PtCl2(CO)2(g)": -8.9, "SiCl4(g)": 3.1, "SiCl2(g)": 0.16, "Cl2(g)": 0.02}, "left_on_each_nm2": {"Pt*": 7.8, "Cl*": 5.1}, "one_of_its_routes": "PtCl2(CO)2(g) → Pt* + 2 CO(g) + 2 Cl*", "steps": [{"step": "PtCl2(CO)2(g) → PtCl2(CO)2*", "values": "as above"}, {"step": "PtCl2(CO)2* → Pt(CO)2* + 2 Cl*, with no saddle by assumption", "values": "as above"}, {"step": "Pt(CO)2* → Pt(CO)* + CO*", "values": "as above"}, {"step": "Pt(CO)* → Pt* + CO*", "values": "as above"}, {"step": "CO* → CO(g)", "times": "2", "values": "as above"}]}, "by_thermodynamics": {"about": "Each reactant's most favourable overall reaction by itself or with the film, whatever its rate, among the calculated solids and this network's gases, by rev-vdW-DF2's free energy at 300 °C.", "PtCl2(CO)2": {"reaction": "4 PtSi(s) + PtCl2(CO)2(g) → 5/2 Pt2Si(s) + SiO2(s) + 2 C(s) + 1/2 SiCl4(g)", "electronic energy, and free energy at 200, 300 and 400 °C with each gas at 1 bar, in eV": {"rev-vdW-DF2": [-7.6, -6.58, -6.39, -6.19], "r²SCAN+rVV10": [-8.56, -7.54, -7.35, -7.15], "optB88-vdW": [-7.96, -6.94, -6.74, -6.54], "RPBE": [-6.26, -5.24, -5.05, -4.85]}, "agreement": "The functionals agree on the sign at 300 °C, where they differ by up to 2.30 eV, or 36% of its mean size."}, "SiH3CH3": {"reaction": "SiH3CH3(g) → SiC(s) + 3 H2(g)", "electronic energy, and free energy at 200, 300 and 400 °C with each gas at 1 bar, in eV": {"rev-vdW-DF2": [-0.01, -1.2, -1.38, -1.57], "r²SCAN+rVV10": [0.08, -1.11, -1.29, -1.48], "optB88-vdW": [0.03, -1.17, -1.35, -1.53], "RPBE": [0.6, -0.59, -0.77, -0.96]}, "agreement": "The functionals agree on the sign at 300 °C, where they differ by up to 0.61 eV, or 51% of its mean size."}}, "decomposition_in_the_gas": {"method": "Single points in Gaussian bases in our DFT code, on PBE0-D3(BJ) structures, for the single steps that a search with the learned potential OrbMol-v2 found likeliest. Saddles have transition-state theory's rates, and bonds that break without one a ceiling, from rejoining at every collision. The rates are for 10 Pa of the vapour in 100 Pa of N2, and are forward ones alone, so less is lost where the products rejoin. Surfaces, chains and routes of several steps aren't counted, and can be far faster. Against 5 measured rates of silanes' and aluminium alkyls' eliminations at high pressure, the rates were off by a mean factor of 18.1 in ωB97M-V, 19.8 in PBE0-D3(BJ) and 86.0 in r²SCAN-D4. As free-energy barriers, in ωB97M-V, 8 differences between them of over 0.2 eV (0.68 on average) were 29% off, and 100% had the right sign. So ωB97M-V missed our pass mark (tenfold, with differences under 50% off and 85% right in sign). No transition metal's rate was checked, nor the slowing at low pressure. These rates aren't in the simulation.", "PtCl2(CO)2": {"fastest_at_400_°C": "PtCl2(CO)2 → PtCl2(CO) + CO", "log10 of a ceiling on the calculated channels' forward rate per second at 200, 300 and 400 °C": {"ωB97M-V": [-1.7, 0.8, 2.4], "PBE0-D3(BJ)": [-3.1, -0.3, 1.5], "r²SCAN-D4": [-3.8, -0.8, 1.1], "ωB97M(2)": [-2.8, 0.0, 1.8], "CCSD(T)": [-2.1, 0.5, 2.2]}}, "SiH3CH3": {"fastest_at_400_°C": "SiH3CH3 → SiHCH3 + H2", "doubts": ["This molecule is one of the check's. At 915 °C and high pressure, ωB97M-V's rate for single molecules is 1.8 times too slow."], "log10 of the calculated channels' forward rate per second at 200, 300 and 400 °C": {"ωB97M-V": [-14.1, -9.2, -5.7], "PBE0-D3(BJ)": [-12.9, -8.2, -4.9], "r²SCAN-D4": [-12.6, -7.9, -4.7], "ωB97M(2)": [-15.1, -10.0, -6.4], "CCSD(T)": [-14.6, -9.5, -6.0]}}}}, "simulated_growth": {"about": "Simulated every 25 °C. Growth is the metal's atoms a nm² in the last cycle, and counts from 0.15. It's unlimited, as in chemical vapour deposition, if it's over 30 or if a dose of the precursor by itself still deposits over a quarter as much after 200 to 1,900 s of it, on the shared steps, which lack any traps or routes that this cycle's add. That deposit may then still be changing, by tenfold or more. What one reactant deposits otherwise is named at about that share, and etching is a net loss of the metal. Such rates assume an endless supply of gas. Self-limited growth needn't be saturated, since the cycle may clear the residues that stop a reactant by itself. A window is where growth is self-limited, the metal's share of the deposit is within 9 at.% of the film's, the precursor doesn't go on depositing with its residues, and no foreign solid is named. One is named only if it's favoured at the end of every dose (in unlimited growth, of the precursor's), among the elements and the incomplete set of compounds, nearly all binary, that were calculated. The face also has to hold over one atom a nm² of each of its foreign elements, even if only in whole ligands, so a solid may be favoured within a window too. Of several, the one that gains most for each of its atoms is named, though another may be more stable. Where the cycles swing, and no solid passes that test in all of them, one that passes it in over half of them is named. All four functionals put every checked deposition from a halide, a carbonyl or RuO4 too far uphill, by about half of its enthalpy's mean size, so a lack of growth, or etching, may be false even where they agree.", "doubt": "At 500 to 550 °C in RPBE the deposit's ratio of Si to Pt is over an eighth off 1, so some or all of it is another silicide or the metal, though it counts as PtSi. Any metal from the precursor by itself grows at this compound face's rates, though it would soon cover the face, so such growth may be false. The precursor's carbon has no sink in the model's main runs, so any that stays shuts the face, and limits the growth by assumption. A lack of deposition by the precursor alone, or a window's upper end, is therefore no sign that it's stable. In the other limit, if its carbon can also become graphite with no barrier, which may be too easy, the precursor alone first goes on depositing at 450 °C in rev-vdW-DF2. Only bare C atoms and chains become graphite, so any other fragments can jam the face, and delay that by over 100 K. In rev-vdW-DF2 at 300 to 400 °C a dose converts or removes nearly all of the main solid in the one layer within reach, so with a deeper reach it might go on. Near or below the simulated amounts of Pt* and Si*, DFT's layers rebuild the face or react, so their saturation is unsure, and a real face may go on reacting. Whether rev-vdW-DF2 has a window rests on which adsorbates are assumed to crowd each other.", "rev-vdW-DF2": {"outcomes": {"50 to 200 °C": "no growth of PtSi", "225 to 275 °C": "self-limited growth, off the film's composition, with solid C favoured", "300 to 325 °C": "self-limited growth, with solid C favoured; a dose converts or removes nearly all of the main solid within reach, so the amounts may depend on that assumed depth", "350 to 550 °C": "self-limited growth; a dose converts or removes nearly all of the main solid within reach, so the amounts may depend on that assumed depth", "575 to 650 °C": "unlimited growth; a dose converts or removes nearly all of the main solid within reach, so the amounts may depend on that assumed depth"}, "°C": [100, 150, 200, 250, 300, 350, 400], "Pt in a cycle": [0, 0, 0.022, 0.6, 4.0, 14, 17], "Si in a cycle": [0, 0, 0.011, 0.32, 2.9, 14, 17], "Pt from the precursor alone, with no sink for its carbon": [0, 0, 0, 0, 0, 0, 0.042], "Pt from the precursor alone, if its residues can form solids, and its carbon graphite, with no barrier": [0, 0, 0, 0, 0, 0, 0.042], "still_changing_in_the_last_cycle": "125 and 175 to 200 °C", "where_the_layer_swings_from_cycle_to_cycle_so_that_the_last_ones'_mean_is_given": "325 °C", "C left in broken ligands by its first dose": [0, 0, 0, 0, 0, 0, 0], "at_200_°C_where_the_cycles_give_no_growth": {"left_on_each_nm2": {"H*": 5.0, "Pt(CO)*": 4.8, "SiCl2CH3*": 3.2, "Pt*": 2.5}, "most_limiting_step": "None was confirmed. Making SiH3CH3* → SiH2CH3* + H* ten times faster both ways raises the growth a few cycles later from 0.023 to 0.049, the most of 1 tried that pile up no residue, but that gain fades. Over the last 20 of 200 more cycles the mean growth is 0.031 with that haste, and 0.031 without. No other step was followed so long."}}, "r²SCAN+rVV10": {"outcomes": {"50 to 250 °C": "no growth of PtSi", "275 to 300 °C": "self-limited growth, off the film's composition, with solid C favoured", "325 °C": "self-limited growth, off the film's composition, with solid C favoured; a dose converts or removes nearly all of the main solid within reach, so the amounts may depend on that assumed depth", "350 to 375 °C": "self-limited growth, with solid C favoured; a dose converts or removes nearly all of the main solid within reach, so the amounts may depend on that assumed depth", "400 to 625 °C": "self-limited growth; a dose converts or removes nearly all of the main solid within reach, so the amounts may depend on that assumed depth", "650 °C": "unlimited growth; a dose converts or removes nearly all of the main solid within reach, so the amounts may depend on that assumed depth"}, "°C": [100, 150, 200, 250, 300, 350, 400], "Pt in a cycle": [0, 0, 0, 0.11, 1.2, 6.9, 20], "Si in a cycle": [0, 0, 0, 0.057, 0.67, 6.9, 20], "Pt from the precursor alone, with no sink for its carbon": [0, 0, 0, 0, 0, 0, 0], "Pt from the precursor alone, if its residues can form solids, and its carbon graphite, with no barrier": [0, 0, 0, 0, 0, 0, 0], "still_changing_in_the_last_cycle": "250 °C", "earlier_cycles_that_did_grow_where_the_last_doesn't,_if_ten_or_more": {"250 °C": 45}, "C left in broken ligands by its first dose": [0, 0, 0, 0, 0, 0, 0], "at_250_°C_where_the_cycles_give_no_growth": {"left_on_each_nm2": {"H*": 5.1, "SiCl2CH3*": 3.2, "Pt(CO)*": 2.9, "Cl*": 2.6}}}, "optB88-vdW": {"outcomes": {"50 to 200 °C": "no growth of PtSi", "225 °C": "no growth of PtSi, with solid C favoured", "250 to 300 °C": "self-limited growth, off the film's composition, with solid C favoured", "325 °C": "self-limited growth, with solid C favoured; a dose converts or removes nearly all of the main solid within reach, so the amounts may depend on that assumed depth", "350 to 550 °C": "self-limited growth; a dose converts or removes nearly all of the main solid within reach, so the amounts may depend on that assumed depth", "575 to 650 °C": "unlimited growth; a dose converts or removes nearly all of the main solid within reach, so the amounts may depend on that assumed depth"}, "°C": [100, 150, 200, 250, 300, 350, 400], "Pt in a cycle": [0, 0, 0, 0.22, 2.4, 11, 16], "Si in a cycle": [0, 0, 0, 0.11, 1.4, 11, 16], "Pt from the precursor alone, with no sink for its carbon": [0, 0, 0, 0, 0, -0.011, 0.03], "Pt from the precursor alone, if its residues can form solids, and its carbon graphite, with no barrier": [0, 0, 0, 0, 0, -0.011, 0.03], "earlier_cycles_that_did_grow_where_the_last_doesn't,_if_ten_or_more": {"225 °C": 10}, "where_the_layer_swings_from_cycle_to_cycle_so_that_the_last_ones'_mean_is_given": "350 °C", "C left in broken ligands by its first dose": [0, 0, 0, 0, 0, 0, 0], "at_225_°C_where_the_cycles_give_no_growth": {"left_on_each_nm2": {"H*": 5.0, "Cl*": 4.7, "Pt*": 4.6, "SiCl2CH3*": 3.1}, "most_limiting_step": "None was confirmed. Making SiClCH3* → SiCl* + CH3* ten times faster both ways raises the growth a few cycles later from 0.049 to 0.099, the most of 20 tried that pile up no residue, but that gain fades. Over the last 20 of 200 more cycles the mean growth is 0.056 with that haste, and 0.049 without. No other step was followed so long."}}, "RPBE": {"outcomes": {"50 to 225 °C": "no growth of PtSi", "250 to 300 °C": "no growth of PtSi, with solid C favoured", "325 to 350 °C": "self-limited growth, off the film's composition, with solid C favoured", "375 to 475 °C": "self-limited growth, off the film's composition", "500 to 575 °C": "self-limited growth; a dose converts or removes nearly all of the main solid within reach, so the amounts may depend on that assumed depth", "600 to 650 °C": "unlimited growth; a dose converts or removes nearly all of the main solid within reach, so the amounts may depend on that assumed depth"}, "°C": [100, 150, 200, 250, 300, 350, 400], "Pt in a cycle": [0, 0, 0, 0, 0.061, 0.35, 0.74], "Si in a cycle": [-0.0085, 0, 0, 0, 0.03, 0.18, 0.4], "Pt from the precursor alone, with no sink for its carbon": [0, 0, 0, 0, 0, 0, 0], "Pt from the precursor alone, if its residues can form solids, and its carbon graphite, with no barrier": [0, 0, 0, 0, 0, 0, 0], "still_changing_in_the_last_cycle": "125 °C", "where_the_film_loses_almost_only_Si,_which_can't_last": "75 to 100 °C", "where_the_layer_swings_from_cycle_to_cycle_so_that_the_last_ones'_mean_is_given": "300 °C", "C left in broken ligands by its first dose": [0, 0, 0, 0, 0, 0, 0], "at_300_°C_where_the_cycles_give_no_growth": {"left_on_each_nm2": {"Pt(CO)*": 6.0, "H*": 0.87, "SiCl2CH3*": 0.44, "Cl*": 0.066}}}, "rev-vdW-DF2, if every adsorbate crowds every other": {"50 to 425 °C": "no growth of PtSi", "450 to 625 °C": "unlimited growth, off the film's composition", "650 °C": "unlimited growth; a dose converts or removes nearly all of the main solid within reach, so the amounts may depend on that assumed depth"}, "rev-vdW-DF2, if a metal atom can join or leave the film with one halogen, as at a kink": {"50 to 200 °C": "no growth of PtSi", "225 to 275 °C": "self-limited growth, off the film's composition, with solid C favoured", "300 to 325 °C": "self-limited growth, with solid C favoured; a dose converts or removes nearly all of the main solid within reach, so the amounts may depend on that assumed depth", "350 to 550 °C": "self-limited growth; a dose converts or removes nearly all of the main solid within reach, so the amounts may depend on that assumed depth", "575 to 650 °C": "unlimited growth; a dose converts or removes nearly all of the main solid within reach, so the amounts may depend on that assumed depth"}}, "one_simulated_cycle": {"about": "Cycle 5 of rev-vdW-DF2's simulation at 375 °C, on each nm². Only the largest amounts are given.", "doses": [{"dose": "PtCl2(CO)2", "gases_given_off_less_taken_up": {"CO(g)": 32, "PtCl2(CO)2(g)": -16, "SiCl2(g)": 8.4, "SiCl3CH3(g)": 3.1, "CH3(g)": 1.6, "HCl(g)": 0.33, "SiCl4(g)": 0.14}, "left_after_its_purge": {"Pt*": 9.5, "Cl*": 5.1}, "change_in_solids": {"PtSi(s)": -7.5, "Pt2Si(s)": 7.0, "Pt3Si(s)": 0.048, "Pt(s)": 0.041}}, {"dose": "SiH3CH3", "gases_given_off_less_taken_up": {"H2(g)": 52, "SiH3CH3(g)": -30, "CH3(g)": 13, "C2H4(g)": 6.1, "SiCl2(g)": 2.5, "CH4(g)": 0.11, "HCl(g)": 0.015}, "left_after_its_purge": {"Si*": 11, "CH3*": 4.9, "H*": 0.22}, "change_in_solids": {"PtSi(s)": 24, "Pt2Si(s)": -7.0, "Pt3Si(s)": -0.048, "Pt(s)": -0.041}}]}, "simulated_window_up_to_400_°C": {"rev-vdW-DF2": "350 to 400 °C", "r²SCAN+rVV10": "400 °C", "optB88-vdW": "350 to 400 °C", "RPBE": "none", "agreement": "The functionals disagree on whether there is one.", "rev-vdW-DF2, if every adsorbate crowds every other": "none", "rev-vdW-DF2, if a metal atom can join or leave the film with one halogen, as at a kink": "350 to 400 °C", "what the precursor's own deposition leaves of each window if its carbon can also become graphite with no barrier": {"rev-vdW-DF2": "350 to 400 °C", "r²SCAN+rVV10": "400 °C", "optB88-vdW": "350 to 400 °C"}, "solids_within_a_cycle": "At 375 °C rev-vdW-DF2 favours solid C after SiH3CH3, by 1.10 eV an atom. The model keeps such atoms on top, for another dose to remove, so a real film may be less pure, or that solid.", "self-limited growth, without the window's other conditions": {"rev-vdW-DF2": "225 to 400 °C", "r²SCAN+rVV10": "275 to 400 °C", "optB88-vdW": "250 to 400 °C", "RPBE": "325 to 400 °C"}}}